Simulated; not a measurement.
{"formula": "YCo2Ga2", "space_group": "P4/nmm", "property": "plasma frequency and Fermi velocity", "method": {"name": "r²SCAN", "program": "The DFT code and BoltzTraP2 26.3.1", "known_error": "In our tests on 28 metals, its plasma frequencies missed the measured ones by 13% in the median and were mostly too high, most of all in the magnets Fe and FeSn, at 1.7 and 2.6 times the measured."}, "notes": ["BoltzTraP2 interpolated the bands from 126 irreducible k-points. The sums over the Fermi surface are at 300 K, without spin–orbit coupling. The plasma frequency is Drude's, unscreened. All electrons are taken to have one mean free path λ, which isn't calculated. Correlations that make electrons heavier are left out.", "These are the figures of the magnetic order that is given, and can change much with that order.", "The remaining notes are on the crystal's structure and ground state.", "r²SCAN puts the magnetic metals Cr, Fe and Co too low in energy beside many of their compounds, so one that has been made can seem unstable, most of all where that element is among its competing phases.", "r²SCAN can give a metal moments that are too large, or that the real one lacks, and can choose the wrong order."], "caution": "The crystal's structure or ground state is in some doubt; see the notes after the results.", "structure": {"origin_choice": 2, "cell": {"a": 4.115, "c": 9.441}, "sites": [["Y", "2c", 0.25, 0.25, 0.2389], ["Co", "2a", 0.75, 0.25, 0], ["Co", "2c", 0.25, 0.25, 0.6267], ["Ga", "2b", 0.75, 0.25, 0.5], ["Ga", "2c", 0.25, 0.25, 0.8746]], "relaxed_in": "r²SCAN", "starting_structure": "a calculated one from the Alexandria database"}, "values": {"plasma_frequency_eV": 3.39, "rms_fermi_velocity_1e5_m_per_s": 3.17, "resistivity_times_mean_free_path_1e-16_ohm_m2": 14.6, "lowest_plasma_frequency_eV": 2.51, "highest_plasma_frequency_eV": 3.76, "resistivity_times_mean_free_path_along_best_axis_1e-16_ohm_m2": 12.0, "resistivity_times_mean_free_path_along_worst_axis_1e-16_ohm_m2": 26.5}, "ground_state": {"method": "r²SCAN", "program": "dft", "energy_above_hull_meV_per_atom": 146, "magnetic_order": "antiferromagnetic"}, "notes_on_the_results": {"notes": ["The plasma frequency is 3.76 eV in the ab plane and 2.51 along c, with a root mean square of 3.39. On their own k-mesh, these sums have 0.70 states per eV and atom at the Fermi level.", "The resistivity times λ is 12.0 × 10⁻¹⁶ Ω m² in the ab plane and 26.5 along c, with a harmonic mean of 14.6.", "The remaining notes are on the crystal's structure and ground state.", "Another structure of this formula, one from OQMD in space group I4/mmm, lies 52 meV per atom below the crystal."]}, "run_times": {"this_property": ["r²SCAN single point with band energies, 3 runs (10 atoms, 576 k-points, spin-polarised): from 53 s (bands at 126 k-points) to 2.4 min (bands at 320 k-points) on 16 vCPUs (Intel Xeon), summing to 4.3 min.", "BoltzTraP2, band interpolation and Boltzmann transport, 2 runs (10 atoms, 22 bands): 6 s (60 irreducible k-points) and 7 s (126 irreducible k-points) on 4 vCPUs (AMD EPYC).", "Together these used 69 vCPU-minutes."]}}